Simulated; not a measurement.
{"material": "amorphous Ca₀.₆Si₀.₄O₁.₄ on GaN", "family": "amorphous insulators on GaN and silicon carbide", "design": {"channel": "GaN", "host": "Ca", "guest": "Si", "share": 0.4, "nitrogen": 0}, "what": "one periodic stack of amorphous Ca₀.₆Si₀.₄O₁.₄ and GaN(0001), with two interfaces", "formula": "Ca30Ga120H18N120O79Si20", "method": "Quenched from the melt with the learned potential PET-MAD, and partly relaxed in r²SCAN with the channel's inner planes held. The barriers use this stack's line-up, HSE06 edges for the channel, and dielectric-dependent PBE0 edges for the vibrating glass. The channel is two mirrored halves, whose backs are capped with hydrogen and face each other across a gap.", "check_against_measurements": {"summary": "Barriers for holes were compared with 18 photoemission values from three groups, mostly of simple oxides on GaN. A change of insulator within one group's values was 0.63 eV off, against 1.03 eV for predicting no change, but among the metal oxides alone it was hardly better than predicting no change. Barriers for electrons failed the same check (1.6 eV off, no better than no change), and oxynitrides, the interface's own dipole and the other properties are unchecked.", "properties": {"barrier for holes": {"bar": "missed, with an error in a change of 0.63 eV, where 0.5 was allowed and predicting no change gives 1.03", "least_change_taken_as_resolved": "0.65 eV"}}, "failed": {"barrier for electrons": "an error in a change of 1.63 eV, against a bar of 0.50 and 1.60 for predicting no change"}}, "known_limit": "Against 12 measured cases on GaN and SiC, ten of this method's conduction edges were within about 0.8 eV, as often high as low. MgO's was about 3 eV too low, and that of an oxide of Al and Ti 1.5 eV too high. So a change in the barrier for electrons between insulators was no better than predicting none.", "caveats": ["By our own rule, a cell is partly crystallised if its cations' strongest Bragg peak is over half a perfect crystal's. Glassy ones have 0.15 to 0.4 of it, and some lie between.", "The hybrid's gaps of these glasses can miss those of real films by about 2 eV either way. Silica's is 9.9 eV against a measured 8.9 (Afanas'ev and Stesmans, 2000), and MgO's barriers on GaN are 2.3 eV for holes and 0.1 for electrons, against a measured 1.2 and 2.8 (Supardan and colleagues, 2019)."], "quench_ps": 13.8, "partly_crystallised": false, "strongest_bragg_peak_of_the_cations": 0.173, "barriers_ev": {"electrons": 2.971, "holes": 0.652}, "r2scan_gap_at_one_k_point_ev": 1.194, "largest_force_left_ev_angstrom": 0.055, "structure_from_learned_potential": {"lattice_angstrom": [[9.567, 5.524, 0.0], [-9.567, 5.524, 0.0], [0.0, 0.0, 48.249]], "sites_fractional": [["Ga", 0.0017, 0.4979, 0.5809], ["Ga", 0.1683, 0.8282, 0.5808], ["Ga", 0.001, 0.9951, 0.5826], ["Ga", 0.1718, 0.3329, 0.5825], ["Ga", 0.3341, 0.6641, 0.58], ["Ga", 0.3334, 0.1678, 0.5824], ["Ga", 0.5024, 0.5022, 0.5789], ["Ga", 0.6657, 0.8344, 0.5809], ["Ga", 0.5002, 0.999, 0.5824], ["Ga", 0.6661, 0.3307, 0.5738], ["Ga", 0.8386, 0.6693, 0.5836], ["Ga", 0.8361, 0.1633, 0.5815], ["N", 0.1667, 0.6627, 0.5668], ["N", 0.3348, 0.0014, 0.5697], ["N", 0.1658, 0.163, 0.5687], ["N", 0.3342, 0.4992, 0.5669], ["N", 0.4981, 0.8332, 0.5676], ["N", 0.4998, 0.3318, 0.5672], ["N", 0.6723, 0.6693, 0.5689], ["N", 0.836, 0.9971, 0.5681], ["N", 0.6684, 0.1649, 0.5676], ["N", 0.8338, 0.5, 0.569], ["N", 0.0032, 0.8303, 0.5681], ["N", 0.0023, 0.3308, 0.5693], ["Ga", 0.1672, 0.6667, 0.5271], ["Ga", 0.3336, 0.0003, 0.5283], ["Ga", 0.166, 0.1658, 0.5282], ["Ga", 0.3324, 0.4998, 0.5271], ["Ga", 0.4995, 0.8331, 0.5275], ["Ga", 0.4979, 0.3326, 0.5265], ["Ga", 0.6683, 0.6679, 0.5279], ["Ga", 0.8343, 0.9994, 0.5278], ["Ga", 0.6668, 0.1642, 0.5268], ["Ga", 0.8355, 0.5026, 0.5272], ["Ga", 0.0006, 0.8335, 0.5279], ["Ga", 0.0009, 0.3328, 0.5282], ["N", 0.0, 0.5, 0.5144], ["N", 0.1667, 0.8333, 0.5144], ["N", 0.0, 0.0, 0.5144], ["N", 0.1667, 0.3333, 0.5144], ["N", 0.3333, 0.6667, 0.5144], ["N", 0.3333, 0.1667, 0.5144], ["N", 0.5, 0.5, 0.5144], ["N", 0.6667, 0.8333, 0.5144], ["N", 0.5, 0.0, 0.5144], ["N", 0.6667, 0.3333, 0.5144], ["N", 0.8333, 0.6667, 0.5144], ["N", 0.8333, 0.1667, 0.5144], ["Ga", 0.0, 0.5, 0.4739], ["Ga", 0.1667, 0.8333, 0.4739], ["Ga", 0.0, 0.0, 0.4739], ["Ga", 0.1667, 0.3333, 0.4739], ["Ga", 0.3333, 0.6667, 0.4739], ["Ga", 0.3333, 0.1667, 0.4739], ["Ga", 0.5, 0.5, 0.4739], ["Ga", 0.6667, 0.8333, 0.4739], ["Ga", 0.5, 0.0, 0.4739], ["Ga", 0.6667, 0.3333, 0.4739], ["Ga", 0.8333, 0.6667, 0.4739], ["Ga", 0.8333, 0.1667, 0.4739], ["N", 0.1667, 0.6667, 0.4606], ["N", 0.3333, 1.0, 0.4606], ["N", 0.1667, 0.1667, 0.4606], ["N", 0.3333, 0.5, 0.4606], ["N", 0.5, 0.8333, 0.4606], ["N", 0.5, 0.3333, 0.4606], ["N", 0.6667, 0.6667, 0.4606], ["N", 0.8333, 1.0, 0.4606], ["N", 0.6667, 0.1667, 0.4606], ["N", 0.8333, 0.5, 0.4606], ["N", 0.0, 0.8333, 0.4606], ["N", 1.0, 0.3333, 0.4606], ["Ga", 0.1667, 0.6667, 0.42], ["Ga", 0.3333, 1.0, 0.42], ["Ga", 0.1667, 0.1667, 0.42], ["Ga", 0.3333, 0.5, 0.42], ["Ga", 0.5, 0.8333, 0.42], ["Ga", 0.5, 0.3333, 0.42], ["Ga", 0.6667, 0.6667, 0.42], ["Ga", 0.8333, 1.0, 0.42], ["Ga", 0.6667, 0.1667, 0.42], ["Ga", 0.8333, 0.5, 0.42], ["Ga", 0.0, 0.8333, 0.42], ["Ga", 1.0, 0.3333, 0.42], ["N", 0.0, 0.5, 0.4068], ["N", 0.1667, 0.8333, 0.4068], ["N", 0.0, 0.0, 0.4068], ["N", 0.1667, 0.3333, 0.4068], ["N", 0.3333, 0.6667, 0.4068], ["N", 0.3333, 0.1667, 0.4068], ["N", 0.5, 0.5, 0.4068], ["N", 0.6667, 0.8333, 0.4068], ["N", 0.5, 0.0, 0.4068], ["N", 0.6667, 0.3333, 0.4068], ["N", 0.8333, 0.6667, 0.4068], ["N", 0.8333, 0.1667, 0.4068], ["Ga", 0.0, 0.5, 0.3662], ["Ga", 0.1667, 0.8333, 0.3662], ["Ga", 0.0, 0.0, 0.3662], ["Ga", 0.1667, 0.3333, 0.3662], ["Ga", 0.3333, 0.6667, 0.3662], ["Ga", 0.3333, 0.1667, 0.3662], ["Ga", 0.5, 0.5, 0.3662], ["Ga", 0.6667, 0.8333, 0.3662], ["Ga", 0.5, 0.0, 0.3662], ["Ga", 0.6667, 0.3333, 0.3662], ["Ga", 0.8333, 0.6667, 0.3662], ["Ga", 0.8333, 0.1667, 0.3662], ["N", 0.1667, 0.6667, 0.3529], ["N", 0.3333, 1.0, 0.3529], ["N", 0.1667, 0.1667, 0.3529], ["N", 0.3333, 0.5, 0.3529], ["N", 0.5, 0.8333, 0.3529], ["N", 0.5, 0.3333, 0.3529], ["N", 0.6667, 0.6667, 0.3529], ["N", 0.8333, 1.0, 0.3529], ["N", 0.6667, 0.1667, 0.3529], ["N", 0.8333, 0.5, 0.3529], ["N", 0.0, 0.8333, 0.3529], ["N", 1.0, 0.3333, 0.3529], ["H", 0.3333, 1.0, 0.3318], ["H", 0.1667, 0.1667, 0.3318], ["H", 0.3333, 0.5, 0.3318], ["H", 0.5, 0.8333, 0.3318], ["H", 0.6667, 0.6667, 0.3318], ["H", 0.6667, 0.1667, 0.3318], ["H", 0.8333, 0.5, 0.3318], ["H", 0.0, 0.8333, 0.3318], ["H", 1.0, 0.3333, 0.3318], ["Ga", 0.9987, 0.5013, 0.0008], ["Ga", 0.1639, 0.8339, 0.9999], ["Ga", 0.9971, 0.0019, 0.0009], ["Ga", 0.1649, 0.3346, 0.0003], ["Ga", 0.335, 0.6706, 0.9991], ["Ga", 0.3308, 0.1665, 0.9999], ["Ga", 0.4992, 0.5022, 0.0006], ["Ga", 0.6637, 0.8338, 0.0], ["Ga", 0.4991, 0.999, 0.0008], ["Ga", 0.6646, 0.3332, 0.0006], ["Ga", 0.8306, 0.6653, 1.0], ["Ga", 0.8336, 0.17, 0.9989], ["N", 0.1663, 0.669, 0.0124], ["N", 0.3316, 0.9999, 0.0129], ["N", 0.1664, 0.1693, 0.0135], ["N", 0.3322, 0.5019, 0.0125], ["N", 0.4988, 0.8344, 0.0146], ["N", 0.496, 0.3321, 0.0133], ["N", 0.6667, 0.6687, 0.0135], ["N", 0.8311, 0.0025, 0.0126], ["N", 0.6659, 0.1675, 0.0127], ["N", 0.8319, 0.4995, 0.0136], ["N", 0.9961, 0.8322, 0.0132], ["N", 0.9994, 0.3351, 0.0141], ["Ga", 0.1672, 0.6672, 0.0535], ["Ga", 0.3333, 1.0, 0.0537], ["Ga", 0.167, 0.1674, 0.0539], ["Ga", 0.3332, 0.5005, 0.0534], ["Ga", 0.4999, 0.8333, 0.0542], ["Ga", 0.4992, 0.3329, 0.0538], ["Ga", 0.667, 0.6673, 0.0538], ["Ga", 0.8328, 0.0005, 0.0534], ["Ga", 0.667, 0.1668, 0.0535], ["Ga", 0.8333, 0.5, 0.054], ["Ga", 0.9993, 0.8328, 0.0537], ["Ga", 0.9998, 0.3333, 0.054], ["N", 0.0, 0.5, 0.0671], ["N", 0.1667, 0.8333, 0.0671], ["N", 0.0, 0.0, 0.0671], ["N", 0.1667, 0.3333, 0.0671], ["N", 0.3333, 0.6667, 0.0671], ["N", 0.3333, 0.1667, 0.0671], ["N", 0.5, 0.5, 0.0671], ["N", 0.6667, 0.8333, 0.0671], ["N", 0.5, 0.0, 0.0671], ["N", 0.6667, 0.3333, 0.0671], ["N", 0.8333, 0.6667, 0.0671], ["N", 0.8333, 0.1667, 0.0671], ["Ga", 0.0, 0.5, 0.1077], ["Ga", 0.1667, 0.8333, 0.1077], ["Ga", 0.0, 0.0, 0.1077], ["Ga", 0.1667, 0.3333, 0.1077], ["Ga", 0.3333, 0.6667, 0.1077], ["Ga", 0.3333, 0.1667, 0.1077], ["Ga", 0.5, 0.5, 0.1077], ["Ga", 0.6667, 0.8333, 0.1077], ["Ga", 0.5, 0.0, 0.1077], ["Ga", 0.6667, 0.3333, 0.1077], ["Ga", 0.8333, 0.6667, 0.1077], ["Ga", 0.8333, 0.1667, 0.1077], ["N", 0.1667, 0.6667, 0.1209], ["N", 0.3333, 1.0, 0.1209], ["N", 0.1667, 0.1667, 0.1209], ["N", 0.3333, 0.5, 0.1209], ["N", 0.5, 0.8333, 0.1209], ["N", 0.5, 0.3333, 0.1209], ["N", 0.6667, 0.6667, 0.1209], ["N", 0.8333, 1.0, 0.1209], ["N", 0.6667, 0.1667, 0.1209], ["N", 0.8333, 0.5, 0.1209], ["N", 0.0, 0.8333, 0.1209], ["N", 1.0, 0.3333, 0.1209], ["Ga", 0.1667, 0.6667, 0.1615], ["Ga", 0.3333, 1.0, 0.1615], ["Ga", 0.1667, 0.1667, 0.1615], ["Ga", 0.3333, 0.5, 0.1615], ["Ga", 0.5, 0.8333, 0.1615], ["Ga", 0.5, 0.3333, 0.1615], ["Ga", 0.6667, 0.6667, 0.1615], ["Ga", 0.8333, 1.0, 0.1615], ["Ga", 0.6667, 0.1667, 0.1615], ["Ga", 0.8333, 0.5, 0.1615], ["Ga", 0.0, 0.8333, 0.1615], ["Ga", 1.0, 0.3333, 0.1615], ["N", 0.0, 0.5, 0.1748], ["N", 0.1667, 0.8333, 0.1748], ["N", 0.0, 0.0, 0.1748], ["N", 0.1667, 0.3333, 0.1748], ["N", 0.3333, 0.6667, 0.1748], ["N", 0.3333, 0.1667, 0.1748], ["N", 0.5, 0.5, 0.1748], ["N", 0.6667, 0.8333, 0.1748], ["N", 0.5, 0.0, 0.1748], ["N", 0.6667, 0.3333, 0.1748], ["N", 0.8333, 0.6667, 0.1748], ["N", 0.8333, 0.1667, 0.1748], ["Ga", 0.0, 0.5, 0.2153], ["Ga", 0.1667, 0.8333, 0.2153], ["Ga", 0.0, 0.0, 0.2153], ["Ga", 0.1667, 0.3333, 0.2153], ["Ga", 0.3333, 0.6667, 0.2153], ["Ga", 0.3333, 0.1667, 0.2153], ["Ga", 0.5, 0.5, 0.2153], ["Ga", 0.6667, 0.8333, 0.2153], ["Ga", 0.5, 0.0, 0.2153], ["Ga", 0.6667, 0.3333, 0.2153], ["Ga", 0.8333, 0.6667, 0.2153], ["Ga", 0.8333, 0.1667, 0.2153], ["N", 0.1667, 0.6667, 0.2286], ["N", 0.3333, 1.0, 0.2286], ["N", 0.1667, 0.1667, 0.2286], ["N", 0.3333, 0.5, 0.2286], ["N", 0.5, 0.8333, 0.2286], ["N", 0.5, 0.3333, 0.2286], ["N", 0.6667, 0.6667, 0.2286], ["N", 0.8333, 1.0, 0.2286], ["N", 0.6667, 0.1667, 0.2286], ["N", 0.8333, 0.5, 0.2286], ["N", 0.0, 0.8333, 0.2286], ["N", 1.0, 0.3333, 0.2286], ["H", 0.3333, 1.0, 0.2497], ["H", 0.1667, 0.1667, 0.2497], ["H", 0.3333, 0.5, 0.2497], ["H", 0.5, 0.8333, 0.2497], ["H", 0.6667, 0.6667, 0.2497], ["H", 0.6667, 0.1667, 0.2497], ["H", 0.8333, 0.5, 0.2497], ["H", 0.0, 0.8333, 0.2497], ["H", 1.0, 0.3333, 0.2497], ["Ca", 0.0874, 0.4447, 0.7346], ["O", 0.5811, 0.6373, 0.8762], ["O", 0.4238, 0.2509, 0.7915], ["Ca", 0.5223, 0.6329, 0.9212], ["O", 0.4956, 0.994, 0.8368], ["O", 0.5285, 0.7443, 0.7404], ["O", 0.0573, 0.0617, 0.8145], ["O", 0.5309, 0.0177, 0.6202], ["O", 0.5814, 0.7208, 0.8252], ["Si", 0.1717, 0.6531, 0.6293], ["O", 0.3426, 0.9599, 0.8994], ["O", 0.3751, 0.1172, 0.6899], ["Si", 0.6734, 0.753, 0.8533], ["Ca", 0.5211, 0.3774, 0.6964], ["Si", 0.7996, 0.2992, 0.7131], ["Ca", 0.9635, 0.1975, 0.7939], ["O", 0.0264, 0.3625, 0.9179], ["O", 0.0022, 0.9646, 0.6201], ["O", 0.4314, 0.0013, 0.7341], ["Ca", 0.5465, 0.9758, 0.882], ["Ca", 0.2855, 0.5879, 0.7974], ["Si", 0.7716, 0.7547, 0.6897], ["Si", 0.261, 0.7185, 0.688], ["O", 0.2524, 0.9096, 0.8086], ["O", 0.1781, 0.9939, 0.865], ["O", 0.8619, 0.2126, 0.9614], ["Si", 0.3545, 0.3465, 0.6311], ["O", 0.4566, 0.2493, 0.7357], ["O", 0.3545, 0.6423, 0.6943], ["O", 0.6461, 0.3454, 0.9624], ["O", 0.9868, 0.6649, 0.8299], ["O", 0.4642, 0.3877, 0.8372], ["O", 0.6363, 0.8481, 0.6182], ["Ca", 0.514, 0.158, 0.9319], ["O", 0.3623, 0.2106, 0.8991], ["O", 0.1651, 0.7006, 0.7143], ["O", 0.3562, 0.8644, 0.6733], ["Si", 0.5045, 0.8457, 0.9508], ["O", 0.4366, 0.8443, 0.7892], ["Ca", 0.6354, 0.6945, 0.7793], ["O", 0.3084, 0.7242, 0.8359], ["O", 0.1369, 0.0036, 0.9181], ["O", 0.8086, 0.1316, 0.6185], ["O", 0.3645, 0.704, 0.9619], ["O", 0.0218, 0.5237, 0.6187], ["O", 0.8319, 0.3903, 0.7413], ["O", 0.3094, 0.6469, 0.6188], ["Ca", 0.6818, 0.985, 0.8178], ["O", 0.9458, 0.3497, 0.6955], ["Si", 0.8772, 0.6346, 0.8551], ["Ca", 0.8973, 0.5053, 0.6673], ["O", 0.9562, 0.6935, 0.8843], ["Ca", 0.9743, 0.0111, 0.8598], ["O", 0.1915, 0.803, 0.6184], ["Si", 0.2623, 0.0439, 0.8938], ["O", 0.0224, 0.0108, 0.9633], ["O", 0.7292, 0.1541, 0.7863], ["O", 0.1486, 0.6242, 0.6627], ["Si", 0.3739, 0.8725, 0.818], ["O", 0.1431, 0.8512, 0.9612], ["O", 0.7998, 0.8155, 0.6577], ["O", 0.6441, 0.4938, 0.9184], ["Si", 0.502, 0.4101, 0.8041], ["Si", 0.1534, 0.4983, 0.9], ["O", 0.6982, 0.3171, 0.6904], ["O", 0.4257, 0.4897, 0.7892], ["Ca", 0.1745, 0.7674, 0.8666], ["O", 0.8078, 0.6249, 0.9618], ["O", 0.2099, 0.3324, 0.6192], ["Si", 0.1517, 0.9975, 0.9519], ["Ca", 0.9793, 0.9928, 0.752], ["Si", 0.9348, 0.8272, 0.6401], ["Ca", 0.2737, 0.9933, 0.6503], ["Ca", 0.5454, 0.0544, 0.6898], ["O", 0.0062, 0.4925, 0.962], ["O", 0.5164, 0.837, 0.918], ["O", 0.6374, 0.2025, 0.8931], ["O", 0.9119, 0.2104, 0.8426], ["O", 0.3549, 0.2019, 0.6207], ["O", 0.0856, 0.4492, 0.8684], ["Si", 0.6645, 0.0005, 0.6306], ["Ca", 0.0001, 0.6678, 0.9305], ["O", 0.7897, 0.9268, 0.7792], ["O", 0.143, 0.3414, 0.9618], ["O", 0.303, 0.1334, 0.9609], ["O", 0.4141, 0.4777, 0.7239], ["O", 0.767, 0.4707, 0.8562], ["Si", 0.6579, 0.4914, 0.951], ["Ca", 0.8734, 0.0943, 0.6877], ["O", 0.7306, 0.9153, 0.8618], ["O", 0.3896, 0.3924, 0.6626], ["O", 0.0773, 0.2402, 0.7523], ["O", 0.5243, 0.5045, 0.9626], ["Ca", 0.6144, 0.2581, 0.7703], ["O", 0.8666, 0.6825, 0.6215], ["Ca", 0.9147, 0.5553, 0.7798], ["O", 0.0479, 0.8436, 0.6633], ["Ca", 0.6254, 0.9735, 0.7553], ["O", 0.2971, 0.4926, 0.9013], ["O", 0.8619, 0.8906, 0.7096], ["O", 0.5063, 0.9877, 0.9621], ["Ca", 0.3086, 0.308, 0.7565], ["O", 0.8118, 0.6335, 0.6932], ["O", 0.664, 0.4881, 0.7919], ["Ca", 0.9955, 0.8443, 0.8064], ["Ca", 0.832, 0.3235, 0.8724], ["Si", 0.4713, 0.6363, 0.7155], ["O", 0.6388, 0.8348, 0.9627], ["Si", 0.0756, 0.3125, 0.8507], ["Ca", 0.2063, 0.2672, 0.9185], ["O", 0.8181, 0.7455, 0.8456], ["O", 0.4886, 0.4876, 0.6164], ["O", 0.5998, 0.6813, 0.6918], ["O", 0.7376, 0.1305, 0.7184], ["Ca", 0.491, 0.6517, 0.6479], ["Ca", 0.5673, 0.3767, 0.8785], ["Ca", 0.237, 0.8229, 0.7613], ["Si", 0.3582, 0.0921, 0.7236], ["Ca", 0.3813, 0.5343, 0.8515], ["O", 0.1721, 0.3835, 0.8239], ["Ca", 0.2806, 0.1267, 0.8264], ["Ca", 0.0279, 0.7992, 0.7134], ["O", 0.1961, 0.0169, 0.7338], ["Si", 0.0041, 0.3497, 0.952], ["O", 0.1253, 0.234, 0.8723], ["O", 0.1257, 0.5809, 0.7708], ["O", 0.1578, 0.6399, 0.9062], ["O", 0.9871, 0.7738, 0.7624], ["O", 0.6785, 0.0007, 0.6635]]}, "structure_after_r2scan": {"lattice_angstrom": [[9.567, 5.524, 0.0], [-9.567, 5.524, 0.0], [0.0, 0.0, 48.249]], "sites_fractional": [["Ga", 0.003, 0.5, 0.5814], ["Ga", 0.169, 0.8301, 0.5812], ["Ga", 0.9968, 0.9937, 0.5835], ["Ga", 0.1702, 0.3333, 0.5827], ["Ga", 0.3347, 0.6654, 0.5806], ["Ga", 0.333, 0.1694, 0.5829], ["Ga", 0.5023, 0.5035, 0.5795], ["Ga", 0.6666, 0.8367, 0.5813], ["Ga", 0.5018, 0.0002, 0.5833], ["Ga", 0.6663, 0.3314, 0.5744], ["Ga", 0.8379, 0.669, 0.5837], ["Ga", 0.8366, 0.1653, 0.5817], ["N", 0.1678, 0.6649, 0.567], ["N", 0.3362, 0.0034, 0.57], ["N", 0.1638, 0.1619, 0.5692], ["N", 0.3339, 0.5, 0.5671], ["N", 0.4986, 0.8343, 0.5679], ["N", 0.4999, 0.3331, 0.5675], ["N", 0.672, 0.6706, 0.5691], ["N", 0.8357, 0.9988, 0.5679], ["N", 0.6685, 0.1658, 0.5676], ["N", 0.8345, 0.5007, 0.569], ["N", 0.0031, 0.8313, 0.5685], ["N", 0.0026, 0.3329, 0.5692], ["Ga", 0.1674, 0.6669, 0.5273], ["Ga", 0.334, 0.0007, 0.5287], ["Ga", 0.1654, 0.1654, 0.5286], ["Ga", 0.3324, 0.5, 0.5274], ["Ga", 0.4995, 0.8333, 0.5278], ["Ga", 0.4979, 0.3328, 0.5268], ["Ga", 0.6682, 0.6682, 0.5282], ["Ga", 0.8343, 0.9996, 0.5279], ["Ga", 0.6668, 0.1643, 0.5271], ["Ga", 0.8356, 0.5026, 0.5274], ["Ga", 0.0007, 0.8338, 0.5283], ["Ga", 0.0009, 0.3332, 0.5283], ["N", 0.0, 0.5, 0.5144], ["N", 0.1667, 0.8333, 0.5144], ["N", 0.0, 0.0, 0.5144], ["N", 0.1667, 0.3333, 0.5144], ["N", 0.3333, 0.6667, 0.5144], ["N", 0.3333, 0.1667, 0.5144], ["N", 0.5, 0.5, 0.5144], ["N", 0.6667, 0.8333, 0.5144], ["N", 0.5, 0.0, 0.5144], ["N", 0.6667, 0.3333, 0.5144], ["N", 0.8333, 0.6667, 0.5144], ["N", 0.8333, 0.1667, 0.5144], ["Ga", 0.0, 0.5, 0.4739], ["Ga", 0.1667, 0.8333, 0.4739], ["Ga", 0.0, 0.0, 0.4739], ["Ga", 0.1667, 0.3333, 0.4739], ["Ga", 0.3333, 0.6667, 0.4739], ["Ga", 0.3333, 0.1667, 0.4739], ["Ga", 0.5, 0.5, 0.4739], ["Ga", 0.6667, 0.8333, 0.4739], ["Ga", 0.5, 0.0, 0.4739], ["Ga", 0.6667, 0.3333, 0.4739], ["Ga", 0.8333, 0.6667, 0.4739], ["Ga", 0.8333, 0.1667, 0.4739], ["N", 0.1667, 0.6667, 0.4606], ["N", 0.3333, 1.0, 0.4606], ["N", 0.1667, 0.1667, 0.4606], ["N", 0.3333, 0.5, 0.4606], ["N", 0.5, 0.8333, 0.4606], ["N", 0.5, 0.3333, 0.4606], ["N", 0.6667, 0.6667, 0.4606], ["N", 0.8333, 1.0, 0.4606], ["N", 0.6667, 0.1667, 0.4606], ["N", 0.8333, 0.5, 0.4606], ["N", 0.0, 0.8333, 0.4606], ["N", 1.0, 0.3333, 0.4606], ["Ga", 0.1667, 0.6667, 0.42], ["Ga", 0.3333, 1.0, 0.42], ["Ga", 0.1667, 0.1667, 0.42], ["Ga", 0.3333, 0.5, 0.42], ["Ga", 0.5, 0.8333, 0.42], ["Ga", 0.5, 0.3333, 0.42], ["Ga", 0.6667, 0.6667, 0.42], ["Ga", 0.8333, 1.0, 0.42], ["Ga", 0.6667, 0.1667, 0.42], ["Ga", 0.8333, 0.5, 0.42], ["Ga", 0.0, 0.8333, 0.42], ["Ga", 1.0, 0.3333, 0.42], ["N", 0.0, 0.5, 0.4068], ["N", 0.1667, 0.8333, 0.4068], ["N", 0.0, 0.0, 0.4068], ["N", 0.1667, 0.3333, 0.4068], ["N", 0.3333, 0.6667, 0.4068], ["N", 0.3333, 0.1667, 0.4068], ["N", 0.5, 0.5, 0.4068], ["N", 0.6667, 0.8333, 0.4068], ["N", 0.5, 0.0, 0.4068], ["N", 0.6667, 0.3333, 0.4068], ["N", 0.8333, 0.6667, 0.4068], ["N", 0.8333, 0.1667, 0.4068], ["Ga", 0.0, 0.5, 0.3662], ["Ga", 0.1667, 0.8333, 0.3662], ["Ga", 0.0, 0.0, 0.3662], ["Ga", 0.1667, 0.3333, 0.3662], ["Ga", 0.3333, 0.6667, 0.3662], ["Ga", 0.3333, 0.1667, 0.3662], ["Ga", 0.5, 0.5, 0.3662], ["Ga", 0.6667, 0.8333, 0.3662], ["Ga", 0.5, 0.0, 0.3662], ["Ga", 0.6667, 0.3333, 0.3662], ["Ga", 0.8333, 0.6667, 0.3662], ["Ga", 0.8333, 0.1667, 0.3662], ["N", 0.1667, 0.6667, 0.3529], ["N", 0.3333, 1.0, 0.3529], ["N", 0.1667, 0.1667, 0.3529], ["N", 0.3333, 0.5, 0.3529], ["N", 0.5, 0.8333, 0.3529], ["N", 0.5, 0.3333, 0.3529], ["N", 0.6667, 0.6667, 0.3529], ["N", 0.8333, 1.0, 0.3529], ["N", 0.6667, 0.1667, 0.3529], ["N", 0.8333, 0.5, 0.3529], ["N", 0.0, 0.8333, 0.3529], ["N", 1.0, 0.3333, 0.3529], ["H", 0.3333, 1.0, 0.3318], ["H", 0.1667, 0.1667, 0.3318], ["H", 0.3333, 0.5, 0.3318], ["H", 0.5, 0.8333, 0.3318], ["H", 0.6667, 0.6667, 0.3318], ["H", 0.6667, 0.1667, 0.3318], ["H", 0.8333, 0.5, 0.3318], ["H", 0.0, 0.8333, 0.3318], ["H", 1.0, 0.3333, 0.3318], ["Ga", 0.999, 0.499, 0.0006], ["Ga", 0.1643, 0.8332, 0.9998], ["Ga", 0.9977, 0.0007, 0.0005], ["Ga", 0.166, 0.3335, 0.0003], ["Ga", 0.3356, 0.6704, 0.9991], ["Ga", 0.3309, 0.1655, 0.9995], ["Ga", 0.4995, 0.5019, 0.0007], ["Ga", 0.6641, 0.8333, 0.0001], ["Ga", 0.4995, 0.9985, 0.0004], ["Ga", 0.6645, 0.3324, 0.0004], ["Ga", 0.8303, 0.6639, 0.9997], ["Ga", 0.8342, 0.1688, 0.999], ["N", 0.1662, 0.6679, 0.0124], ["N", 0.3322, 0.9995, 0.0129], ["N", 0.167, 0.1681, 0.0134], ["N", 0.3326, 0.5017, 0.0126], ["N", 0.4993, 0.8345, 0.0147], ["N", 0.496, 0.3313, 0.0133], ["N", 0.6674, 0.6684, 0.0136], ["N", 0.8322, 0.0017, 0.0126], ["N", 0.6665, 0.167, 0.0126], ["N", 0.8324, 0.4984, 0.0135], ["N", 0.9961, 0.8309, 0.0131], ["N", 0.0002, 0.3339, 0.0141], ["Ga", 0.1671, 0.6671, 0.0533], ["Ga", 0.3334, 1.0, 0.0535], ["Ga", 0.1671, 0.1673, 0.0537], ["Ga", 0.3332, 0.5005, 0.0534], ["Ga", 0.4999, 0.8334, 0.0541], ["Ga", 0.499, 0.3327, 0.0537], ["Ga", 0.6672, 0.6674, 0.0537], ["Ga", 0.833, 0.0004, 0.0533], ["Ga", 0.667, 0.1667, 0.0534], ["Ga", 0.8334, 0.4999, 0.0538], ["Ga", 0.9991, 0.8326, 0.0536], ["Ga", 1.0, 0.3332, 0.0539], ["N", 0.0, 0.5, 0.0671], ["N", 0.1667, 0.8333, 0.0671], ["N", 0.0, 0.0, 0.0671], ["N", 0.1667, 0.3333, 0.0671], ["N", 0.3333, 0.6667, 0.0671], ["N", 0.3333, 0.1667, 0.0671], ["N", 0.5, 0.5, 0.0671], ["N", 0.6667, 0.8333, 0.0671], ["N", 0.5, 0.0, 0.0671], ["N", 0.6667, 0.3333, 0.0671], ["N", 0.8333, 0.6667, 0.0671], ["N", 0.8333, 0.1667, 0.0671], ["Ga", 0.0, 0.5, 0.1077], ["Ga", 0.1667, 0.8333, 0.1077], ["Ga", 0.0, 0.0, 0.1077], ["Ga", 0.1667, 0.3333, 0.1077], ["Ga", 0.3333, 0.6667, 0.1077], ["Ga", 0.3333, 0.1667, 0.1077], ["Ga", 0.5, 0.5, 0.1077], ["Ga", 0.6667, 0.8333, 0.1077], ["Ga", 0.5, 0.0, 0.1077], ["Ga", 0.6667, 0.3333, 0.1077], ["Ga", 0.8333, 0.6667, 0.1077], ["Ga", 0.8333, 0.1667, 0.1077], ["N", 0.1667, 0.6667, 0.1209], ["N", 0.3333, 1.0, 0.1209], ["N", 0.1667, 0.1667, 0.1209], ["N", 0.3333, 0.5, 0.1209], ["N", 0.5, 0.8333, 0.1209], ["N", 0.5, 0.3333, 0.1209], ["N", 0.6667, 0.6667, 0.1209], ["N", 0.8333, 1.0, 0.1209], ["N", 0.6667, 0.1667, 0.1209], ["N", 0.8333, 0.5, 0.1209], ["N", 0.0, 0.8333, 0.1209], ["N", 1.0, 0.3333, 0.1209], ["Ga", 0.1667, 0.6667, 0.1615], ["Ga", 0.3333, 1.0, 0.1615], ["Ga", 0.1667, 0.1667, 0.1615], ["Ga", 0.3333, 0.5, 0.1615], ["Ga", 0.5, 0.8333, 0.1615], ["Ga", 0.5, 0.3333, 0.1615], ["Ga", 0.6667, 0.6667, 0.1615], ["Ga", 0.8333, 1.0, 0.1615], ["Ga", 0.6667, 0.1667, 0.1615], ["Ga", 0.8333, 0.5, 0.1615], ["Ga", 0.0, 0.8333, 0.1615], ["Ga", 1.0, 0.3333, 0.1615], ["N", 0.0, 0.5, 0.1748], ["N", 0.1667, 0.8333, 0.1748], ["N", 0.0, 0.0, 0.1748], ["N", 0.1667, 0.3333, 0.1748], ["N", 0.3333, 0.6667, 0.1748], ["N", 0.3333, 0.1667, 0.1748], ["N", 0.5, 0.5, 0.1748], ["N", 0.6667, 0.8333, 0.1748], ["N", 0.5, 0.0, 0.1748], ["N", 0.6667, 0.3333, 0.1748], ["N", 0.8333, 0.6667, 0.1748], ["N", 0.8333, 0.1667, 0.1748], ["Ga", 0.0, 0.5, 0.2153], ["Ga", 0.1667, 0.8333, 0.2153], ["Ga", 0.0, 0.0, 0.2153], ["Ga", 0.1667, 0.3333, 0.2153], ["Ga", 0.3333, 0.6667, 0.2153], ["Ga", 0.3333, 0.1667, 0.2153], ["Ga", 0.5, 0.5, 0.2153], ["Ga", 0.6667, 0.8333, 0.2153], ["Ga", 0.5, 0.0, 0.2153], ["Ga", 0.6667, 0.3333, 0.2153], ["Ga", 0.8333, 0.6667, 0.2153], ["Ga", 0.8333, 0.1667, 0.2153], ["N", 0.1667, 0.6667, 0.2286], ["N", 0.3333, 1.0, 0.2286], ["N", 0.1667, 0.1667, 0.2286], ["N", 0.3333, 0.5, 0.2286], ["N", 0.5, 0.8333, 0.2286], ["N", 0.5, 0.3333, 0.2286], ["N", 0.6667, 0.6667, 0.2286], ["N", 0.8333, 1.0, 0.2286], ["N", 0.6667, 0.1667, 0.2286], ["N", 0.8333, 0.5, 0.2286], ["N", 0.0, 0.8333, 0.2286], ["N", 1.0, 0.3333, 0.2286], ["H", 0.3333, 1.0, 0.2497], ["H", 0.1667, 0.1667, 0.2497], ["H", 0.3333, 0.5, 0.2497], ["H", 0.5, 0.8333, 0.2497], ["H", 0.6667, 0.6667, 0.2497], ["H", 0.6667, 0.1667, 0.2497], ["H", 0.8333, 0.5, 0.2497], ["H", 0.0, 0.8333, 0.2497], ["H", 1.0, 0.3333, 0.2497], ["Ca", 0.1084, 0.4548, 0.7314], ["O", 0.5815, 0.6391, 0.8757], ["O", 0.4143, 0.2564, 0.7906], ["Ca", 0.5187, 0.6294, 0.9205], ["O", 0.4991, 0.9902, 0.8369], ["O", 0.5326, 0.7539, 0.7403], ["O", 0.0588, 0.0553, 0.8096], ["O", 0.5394, 0.023, 0.6207], ["O", 0.5922, 0.7265, 0.8248], ["Si", 0.1752, 0.6604, 0.6296], ["O", 0.3366, 0.9504, 0.8973], ["O", 0.3718, 0.1308, 0.6892], ["Si", 0.6798, 0.7558, 0.8533], ["Ca", 0.5264, 0.3846, 0.6944], ["Si", 0.7927, 0.3062, 0.713], ["Ca", 0.9443, 0.2176, 0.7896], ["O", 0.0284, 0.3523, 0.9177], ["O", 0.9764, 0.9535, 0.6209], ["O", 0.4358, 0.0269, 0.7345], ["Ca", 0.5486, 0.9742, 0.8818], ["Ca", 0.2823, 0.5915, 0.7945], ["Si", 0.7587, 0.735, 0.6922], ["Si", 0.2688, 0.7395, 0.6868], ["O", 0.2603, 0.9153, 0.8088], ["O", 0.1662, 0.983, 0.8634], ["O", 0.8639, 0.2067, 0.9615], ["Si", 0.3496, 0.3519, 0.6315], ["O", 0.444, 0.2693, 0.734], ["O", 0.3876, 0.6907, 0.6906], ["O", 0.6427, 0.3422, 0.9623], ["O", 0.9925, 0.6563, 0.8331], ["O", 0.4609, 0.3939, 0.8359], ["O", 0.645, 0.8552, 0.6187], ["Ca", 0.5121, 0.1577, 0.9305], ["O", 0.3567, 0.2013, 0.8963], ["O", 0.1785, 0.7167, 0.7142], ["O", 0.3468, 0.886, 0.6718], ["Si", 0.5049, 0.8451, 0.9506], ["O", 0.4334, 0.8439, 0.7882], ["Ca", 0.6413, 0.7076, 0.7792], ["O", 0.3103, 0.722, 0.835], ["O", 0.1378, 0.9994, 0.9176], ["O", 0.8154, 0.1395, 0.6187], ["O", 0.3648, 0.7042, 0.962], ["O", 0.0264, 0.5284, 0.6191], ["O", 0.8054, 0.392, 0.7409], ["O", 0.3146, 0.657, 0.6192], ["Ca", 0.6867, 0.9934, 0.8177], ["O", 0.9432, 0.362, 0.6971], ["Si", 0.8768, 0.6309, 0.8566], ["Ca", 0.8998, 0.5075, 0.6675], ["O", 0.9519, 0.6769, 0.8865], ["Ca", 0.9701, 0.0133, 0.855], ["O", 0.1884, 0.8081, 0.6189], ["Si", 0.2555, 0.0338, 0.8918], ["O", 0.0229, 0.0068, 0.963], ["O", 0.7192, 0.1648, 0.7864], ["O", 0.1544, 0.6331, 0.663], ["Si", 0.3773, 0.8724, 0.8178], ["O", 0.1439, 0.8484, 0.9612], ["O", 0.7679, 0.7799, 0.659], ["O", 0.6347, 0.4863, 0.9184], ["Si", 0.5001, 0.4166, 0.8028], ["Si", 0.1522, 0.4887, 0.8996], ["O", 0.6941, 0.3184, 0.6886], ["O", 0.4283, 0.5005, 0.7881], ["Ca", 0.173, 0.7527, 0.8674], ["O", 0.8061, 0.6202, 0.9616], ["O", 0.2052, 0.337, 0.6195], ["Si", 0.1521, 0.9941, 0.9513], ["Ca", 0.9872, 0.9972, 0.7604], ["Si", 0.9126, 0.8152, 0.641], ["Ca", 0.2523, 0.0008, 0.6514], ["Ca", 0.5449, 0.0671, 0.6877], ["O", 0.0062, 0.4853, 0.9619], ["O", 0.5163, 0.835, 0.9179], ["O", 0.6378, 0.2005, 0.8927], ["O", 0.9125, 0.2104, 0.8401], ["O", 0.3491, 0.2059, 0.6211], ["O", 0.082, 0.443, 0.868], ["Si", 0.674, 0.0079, 0.6314], ["Ca", 0.0024, 0.6601, 0.9311], ["O", 0.7801, 0.9429, 0.7788], ["O", 0.145, 0.3367, 0.9619], ["O", 0.3029, 0.1302, 0.9606], ["O", 0.34, 0.491, 0.7261], ["O", 0.758, 0.4698, 0.8559], ["Si", 0.6549, 0.4885, 0.9508], ["Ca", 0.8738, 0.0941, 0.6943], ["O", 0.7338, 0.9177, 0.8617], ["O", 0.3819, 0.3958, 0.663], ["O", 0.0609, 0.2363, 0.7502], ["O", 0.5244, 0.5054, 0.963], ["Ca", 0.5987, 0.2583, 0.7683], ["O", 0.8566, 0.6739, 0.6216], ["Ca", 0.9031, 0.5509, 0.7769], ["O", 0.0289, 0.8404, 0.6639], ["Ca", 0.6197, 0.9818, 0.7553], ["O", 0.296, 0.4833, 0.9003], ["O", 0.847, 0.8758, 0.7104], ["O", 0.5062, 0.9875, 0.9618], ["Ca", 0.2931, 0.3131, 0.7568], ["O", 0.8118, 0.6238, 0.6954], ["O", 0.661, 0.4901, 0.791], ["Ca", 0.0322, 0.8418, 0.8095], ["Ca", 0.8256, 0.3227, 0.87], ["Si", 0.4571, 0.6432, 0.7164], ["O", 0.6389, 0.8349, 0.9629], ["Si", 0.0764, 0.3143, 0.8481], ["Ca", 0.2008, 0.2565, 0.9158], ["O", 0.8267, 0.7489, 0.8475], ["O", 0.4862, 0.4908, 0.6169], ["O", 0.585, 0.641, 0.6969], ["O", 0.7305, 0.1381, 0.7186], ["Ca", 0.5056, 0.6623, 0.6492], ["Ca", 0.5597, 0.3807, 0.8774], ["Ca", 0.2412, 0.8303, 0.76], ["Si", 0.3541, 0.1076, 0.7229], ["Ca", 0.3853, 0.5468, 0.8489], ["O", 0.1713, 0.3916, 0.8216], ["Ca", 0.2789, 0.1436, 0.827], ["Ca", 0.0241, 0.8049, 0.715], ["O", 0.1928, 0.0235, 0.7335], ["Si", 0.006, 0.3432, 0.9518], ["O", 0.1302, 0.2323, 0.868], ["O", 0.1164, 0.5779, 0.7689], ["O", 0.1601, 0.6304, 0.9071], ["O", 0.9916, 0.7788, 0.7642], ["O", 0.6873, 0.007, 0.6644]]}, "definitions": "The barrier for holes is the channel's valence edge less the insulator's, and that for electrons is the insulator's conduction edge less the channel's. By our own rule, the glass's valence edge passes over one filled level for every 20 anions, which in oxides usually puts it 0.2 to 0.7 eV under the highest, and with nitrogen can put it further. Its conduction edge passes over up to as many empty levels that are spread over fewer than ten atoms.", "run_times": ["r²SCAN and HSE06 on the channel's crystal (4 atoms): 11 s on 16 vCPUs (Intel Xeon).", "melt, quench and vibrations of the glass with PET-MAD, 6 runs (113 atoms): 1,828 to 2,548 s each on 4 vCPUs (AMD EPYC).", "r²SCAN relaxation of the glass in the DFT code, 6 runs (113 atoms): 233 to 663 s each on 16 vCPUs (AMD EPYC, Intel Xeon).", "levels of the glass in the DFT code, once with HSE06 and twice with dielectric-dependent PBE0, 6 runs (113 atoms): 206 to 513 s each on 16 vCPUs (AMD EPYC, Intel Xeon).", "melt and quench of the insulator on the channel with PET-MAD, 10 runs (297 atoms): 826 to 1,990 s each on 16 vCPUs (AMD EPYC, Intel Xeon).", "r²SCAN relaxation of the stack in the DFT code, 10 runs (387 atoms): 422 to 897 s each on 16 vCPUs (Intel Xeon)."]}